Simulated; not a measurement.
{"formula": "Sm3BiO3", "space_group": "C2/m", "property": "refractive index and optical absorption", "method": {"name": "r²SCAN by independent particles, moved to HSE06's gap, without excitons, local fields, phonons or spin–orbit coupling", "program": "our DFT code", "known_error": "We have no test with 4f electrons held in the core, and in our tests on 54 other crystals with direct gaps over 1.2 eV, it missed the refractive index measured below the gap by 3% on average."}, "notes": ["If p, d or f levels of Bi form a band edge, spin–orbit coupling mixes them, which can shrink the spread between polarisations. The 4f electrons of Sm are held in the core, so every transition from or to them is missing, and the real crystal can absorb light below these onsets.", "The remaining notes are on the crystal's structure and ground state.", "Sm is calculated as trivalent, with its 4f electrons held in the core, so their moment and levels are left out. Its PAW file is pslibrary's, regenerated with an added f projector that was set by agreement with VASP.", "Sm's empty 4f level may really lie below the conduction band, and narrow the gap.", "With spin–orbit coupling a gap in r²SCAN is usually too narrow, so it needn't be nearer the real one than the gap without.", "The ground state's values with spin–orbit coupling are our DFT code's without it, plus the changes that VASP finds in r²SCAN, since our DFT code can't add it with our PAW files that hold 4f electrons in the core."], "caution": "Some of these results are doubtful; see the notes after them.", "structure": {"cell": {"a": 13.465, "b": 4.004, "c": 12.017, "beta": 118.73}, "sites": [["Sm", "4i", 0.1211, 0, 0.4402], ["Sm", "4i", 0.1294, 0, 0.9017], ["Sm", "4i", 0.3475, 0, 0.7953], ["Bi", "4i", 0.3791, 0, 0.3193], ["O", "4i", 0.0632, 0, 0.1978], ["O", "4i", 0.3106, 0, 0.5907], ["O", "4i", 0.3394, 0, 0.9882]], "relaxed_in": "r²SCAN", "starting_structure": "a guess, made by putting other elements into another crystal's structure, and relaxing or resizing it with learned potentials"}, "values": {"refractive_index_at_long_wavelengths": 3.05, "electronic_permittivity": 9.32, "refractive_index_at_589_nm": 3.28, "refractive_index_at_589_nm_by_polarisation": {"along b": 3.13, "at 10° from a": 3.15, "at 39° from c": 3.68}, "birefringence_at_long_wavelengths": 0.749, "birefringence_at_589_nm": 0.548, "abbe_number": null, "onset_of_direct_absorption_at_1_per_μm_eV": 1.14, "onset_above_band_gap_eV": 0.37, "onset_of_direct_absorption_at_10_per_μm_eV": 1.43, "direct_absorption_at_589_nm_per_μm": 12, "efficiency_of_an_ideal_solar_cell_0.5_μm_thick_by_direct_absorption_percent": 18.6}, "ground_state": {"method": "r²SCAN", "program": "our DFT code", "energy_above_hull_meV_per_atom": 18, "magnetic_order_without_4f_moments": "none"}, "notes_on_the_results": {"notes": ["Every transition is moved up by 0.22 eV, which makes the least direct gap 1.12 eV, as in HSE06. The band gap in HSE06 is 0.77 eV, and without phonons nothing is absorbed between the two.", "The transition across r²SCAN's least direct gap, at Γ, is allowed: its Kane energy 2|p|²/m is 1.91 eV, as a mean over polarisations.", "Some polarisation reaches 1 per μm at 1.12 eV, and at 1.90 eV all of them do, a spread of 0.78 eV. The first polarisation lies along b and the last at 8° from a, 90° apart.", "Up to 8 eV, the mean ε₂, smoothed by 0.1 eV, has peaks of 5.2 at 1.5 eV, 9.2 at 2.9 eV, 8.0 at 3.7 eV and 8.3 at 4.4 eV.", "Light of 589 nm lies above the direct gap, so the index there is the real part of a complex one, which we haven't tested and which can change fast with the wavelength. The mean index rises by 0.2554 from 656 to 486 nm, for an Abbe number of 8.9, which doesn't count, since the crystal absorbs at or near those wavelengths.", "Sunlight (AM1.5G) offers 56.5 mA/cm² above the band gap of 0.77 eV, of which a film 500 nm thick on a mirror, with no reflection at its front, absorbs 42.1 by direct transitions. With only the radiative loss of a perfect absorber with that gap, a film's efficiency would be 18.6%. With so indirect a gap a real film also absorbs with a phonon's help, as silicon does, and could be far more efficient.", "Spin–orbit coupling, which is left out, narrows the least direct gap by an estimated 0.12 eV, and may move the onsets by as much.", "The onsets share the error of HSE06's gap. We have no test on a narrow gap among heavy atoms with 4f electrons in the core, and in our tests on 56 compounds of Tl, Pb or Bi, HSE06 without spin–orbit coupling missed the measured gap by 0.5 eV on average, and was usually too wide.", "The remaining notes are on the crystal's structure and ground state.", "The ground state's band edges weren't searched for again with spin–orbit coupling, so its gap with that may be too wide.", "At its size, the gap in r²SCAN is typically 20 to 40% too narrow, by our tests, and can be under half the real one."]}, "run_times": {"this_property": ["Our DFT code, HSE06 single point with band energies (14 atoms, 54 k-points, bands at 7 k-points): 3.8 min on 16 vCPUs (AMD EPYC).", "Our DFT code, r²SCAN single point with independent-particle optics (14 atoms, 135 k-points, 151 bands, k·p interpolation between the k-points): 62 s on 4 vCPUs (AMD EPYC).", "Our DFT code, r²SCAN single point with independent-particle optics (14 atoms, 135 k-points, 1 k-point for the optics, 51 empty bands): 27 s on 4 vCPUs (AMD EPYC).", "Together these used 67 vCPU-minutes."]}}